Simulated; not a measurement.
{"series": "Knocking F, kicked with any ligands of its own, off bare Al(111), along the normal, after a modification (added F)", "what_changes": "the coverage, and with it the site", "about": "These values are gathered from the members' own records, and the series may have further members that aren't given here. A pair of members is compared in the methods that have both. The methods disagree on it if two put it in opposite orders, each by more than any stated margin, and it's otherwise too close to tell if one is within that margin. Signs are counted likewise. A percentage is null where the mean size is within the margin. Agreement between methods doesn't show that they're right.", "quantities": [{"quantity": "the least kick that takes it off, in eV", "methods_and_checks": ["Molecular dynamics in r²SCAN in VASP, on few k-points, with each threshold found to within 3%. Where surfaces are compared, each has one site, chosen for its few bonds to the host, and beside a foreign atom if any is. It needn't be the easiest site. A group's atoms all get the same velocity, and the threshold for a recoil of just one of them could be quite different. A sample was searched again in other functionals. Three thresholds in r²SCAN were checked against electron-beam damage. A threshold's largest part is the energy to free an atom, which was checked by 24 elements' cohesive energies, without zero-point or spin–orbit terms. In r²SCAN those are a mean of 0.36 eV (6%) off, and the differences between elements 0.51 eV (25%), of which 94% have the right sign. The three thresholds meet the marks that were set beforehand, but those differences miss theirs, of 20%, so a comparison between elemental solids is rough."], "members": [{"member": "1 in the cell, or 1.2 per nm²: F from atom 60, with 1 bond to Al", "note": "Its own record lists doubts.", "r²SCAN": 6.31}, {"member": "3 in the cell, or 3.6 per nm²: F from atom 62, with 1 bond to Al", "note": "Its own record lists doubts.", "r²SCAN": 7.71}, {"member": "4 in the cell, or 4.8 per nm²: F from atom 61, with 1 bond to Al", "r²SCAN": 7.98}, {"member": "6 in the cell, or 7.3 per nm²: F from atom 50, with 1 bond to Al", "r²SCAN": 8.17}, {"member": "9 in the cell, or 10.9 per nm²: F from atom 68, with 1 bond to Al", "r²SCAN": 8.55}, {"member": "12 in the cell, or 14.5 per nm²: F from atom 60, with 1 bond to Al", "note": "Its own record lists doubts.", "r²SCAN": 8.52}, {"member": "18 in the cell, or 21.8 per nm²: F from atom 77, with 2 bonds to Al", "note": "Its own record lists doubts.", "r²SCAN": 9.6}, {"member": "24 in the cell, or 29.0 per nm²: F from atom 64, with 2 bonds to Al", "note": "Its own record lists doubts.", "r²SCAN": 10.3}]}, {"quantity": "the frozen removal energy, in eV", "methods_and_checks": ["In VASP, on few k-points. The energy to take the kicked atoms far away with every atom frozen, theirs and the slab's, as single points on the r²SCAN structure. The slab and the free atoms are each neutral, and each the lowest that a few starting spins led to. The other methods start from r²SCAN's electronic states, and only rVV10 has long-range dispersion. Nothing relaxes, so it's more than a desorption energy. It can't be measured."], "members": [{"member": "1 in the cell, or 1.2 per nm²: F from atom 60, with 1 bond to Al", "note": "Its own record lists doubts.", "r²SCAN": 5.26, "r²SCAN+rVV10": 5.29, "PBEsol": 5.53, "RPBE": 5.02}, {"member": "3 in the cell, or 3.6 per nm²: F from atom 62, with 1 bond to Al", "note": "Its own record lists doubts.", "r²SCAN": 6.55, "r²SCAN+rVV10": 6.57, "PBEsol": 6.73, "RPBE": 6.25}, {"member": "4 in the cell, or 4.8 per nm²: F from atom 61, with 1 bond to Al", "r²SCAN": 7.03, "r²SCAN+rVV10": 7.05, "PBEsol": 7.27, "RPBE": 6.76}, {"member": "6 in the cell, or 7.3 per nm²: F from atom 50, with 1 bond to Al", "r²SCAN": 7.01, "r²SCAN+rVV10": 7.02, "PBEsol": 7.24, "RPBE": 6.73}, {"member": "9 in the cell, or 10.9 per nm²: F from atom 68, with 1 bond to Al", "r²SCAN": 7.04, "r²SCAN+rVV10": 7.06, "PBEsol": 7.24, "RPBE": 6.73}, {"member": "12 in the cell, or 14.5 per nm²: F from atom 60, with 1 bond to Al", "note": "Its own record lists doubts.", "r²SCAN": 7.05, "r²SCAN+rVV10": 7.07, "PBEsol": 7.25, "RPBE": 6.75}, {"member": "18 in the cell, or 21.8 per nm²: F from atom 77, with 2 bonds to Al", "note": "Its own record lists doubts.", "r²SCAN": 7.94, "r²SCAN+rVV10": 8.0, "PBEsol": 8.05, "RPBE": 7.31}, {"member": "24 in the cell, or 29.0 per nm²: F from atom 64, with 2 bonds to Al", "note": "Its own record lists doubts.", "r²SCAN": 7.96, "r²SCAN+rVV10": 8.02, "PBEsol": 8.06, "RPBE": 7.32}], "agreement": {"margin": 0.1, "all methods": {"on_each_member's_sign": {"agree": 8, "disagree": 0}, "on_each_pair's_order": {"agree": 21, "disagree": 0, "too_close_to_tell": 7}}, "r²SCAN+rVV10 against r²SCAN": {"on_each_member's_sign": {"agree": 8, "disagree": 0}, "on_each_pair's_order": {"agree": 21, "disagree": 0, "too_close_to_tell": 7}, "mean_difference": 0.03, "mean_absolute_difference_as_percent_of_the_mean_size": 0.4, "mean_absolute_difference_in_changes_between_members_as_percent_of_their_mean_size": 2.2}, "PBEsol against r²SCAN": {"on_each_member's_sign": {"agree": 8, "disagree": 0}, "on_each_pair's_order": {"agree": 21, "disagree": 0, "too_close_to_tell": 7}, "mean_difference": 0.191, "mean_absolute_difference_as_percent_of_the_mean_size": 2.7, "mean_absolute_difference_in_changes_between_members_as_percent_of_their_mean_size": 7.7}, "RPBE against r²SCAN": {"on_each_member's_sign": {"agree": 8, "disagree": 0}, "on_each_pair's_order": {"agree": 21, "disagree": 0, "too_close_to_tell": 7}, "mean_difference": -0.371, "mean_absolute_difference_as_percent_of_the_mean_size": 5.3, "mean_absolute_difference_in_changes_between_members_as_percent_of_their_mean_size": 18.1}}}]}